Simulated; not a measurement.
{"formula": "U4Tc7Si6", "space_group": "Im-3m", "property": "electric field gradients and quadrupole couplings", "method": {"name": "r²SCAN", "program": "dft", "known_error": "In our tests on 74 crystals, none a known magnet or with a U, 83 quadrupole couplings lay typically 10% from the measured ones, but small ones can be far off, and in four salts with nearly degenerate d orbitals Fe's Mössbauer splittings were mostly 1.6 to 3 times too large."}, "notes": ["The gradients are for atoms at rest. Vzz is the tensor's principal value of largest size. A coupling is the size of eQVzz/h, for the isotope's tabulated quadrupole moment Q (Stone, IAEA, INDC(NDS)-0833, 2021). A site's number counts its element's sites in the structure's order.", "Spin–orbit coupling is left out, which can move the gradients at and beside U. In our tests it moved some heavy elements' by next to nothing, and Bi's in Bi₂Se₃ by over half.", "The gradients are those of the magnetic state, whose order, uneven filling of the orbitals or slight distortion can give a site a gradient or an asymmetry that the structure's symmetry forbids. Where it makes a site's atoms differ, the largest is given. An NQR line leaves out the hyperfine field of that order, which would split it.", "The remaining notes are on the crystal's structure and ground state.", "A partly filled 5f shell has several states in r²SCAN, and a calculation can end in one that is up to 0.1 eV per atom above the lowest, with another gap and another ranking of the magnetic orders. In our tests, r²SCAN's volumes for metals with moments on uranium ran from 4% too small to 7% too large.", "DFT can miss strong correlation in the 5f bands of uranium, so the real states at the Fermi level may be quite different.", "r²SCAN can give a metal moments that are too large, or that the real one lacks, and can choose the wrong order."], "caution": "Some of these results are doubtful; see the notes after them.", "structure": {"cell": {"a": 8.198}, "sites": [["U", "8c", 0.25, 0.25, 0.25], ["Tc", "2a", 0, 0, 0], ["Tc", "12d", 0.25, 0, 0.5], ["Si", "12e", 0.3123, 0, 0]], "relaxed_in": "r²SCAN", "starting_structure": "a calculated one from the Materials Project"}, "values": {"sites": {"U": {"Vzz_1e21_V_per_m2": null}, "Tc1": {"Vzz_1e21_V_per_m2": 0.0}, "Tc2": {"Vzz_1e21_V_per_m2": -6.65, "asymmetry": 0.0, "Vzz_axis": "along ⟨100⟩", "isotope": "99Tc", "quadrupole_coupling_size_MHz": 20.7, "highest_NQR_line_MHz": 3.46}, "Si": {"Vzz_1e21_V_per_m2": 0.66, "asymmetry": 0.0}}}, "ground_state": {"method": "r²SCAN", "program": "dft", "energy_above_hull_meV_per_atom": 0, "magnetic_order": "ferromagnetic"}, "notes_on_the_results": {"notes": ["In 10²¹ V/m², Vzz comes out as +19.6 (asymmetry 0.00) at U. That isn't given as a value, since the f shell may be partly filled, and this calculation can't be relied on for which of its orbitals are filled.", "By Löwdin's projections, Tc2's d orbitals hold 6.14 electrons, and dxy + dx²−y² − (dxz + dyz)/2 − dz² is +0.04, with z along the axis of Vzz. These counts move charge from anions to cations, so they compare only between sites with like neighbours, and to about 0.03 electron. A positive imbalance makes Vzz more positive, but uneven p orbitals, which aren't counted, often outweigh it.", "At Si, a coarser mesh of k-points may change the gradient by up to a quarter, or by 0.04 × 10²¹ V/m² where it is small.", "The remaining notes are on the crystal's structure and ground state.", "The ground state's moments on uranium are the spins alone, without the orbital moments that spin–orbit coupling brings. The real moments on uranium, and their order, may be quite different, and in many such metals they vanish.", "Spin–orbit coupling takes the ground state's density of states at the Fermi level from 0.49 to 0.72 per eV per atom. So large a change may come from a sharp peak, and is then unreliable.", "Spin–orbit coupling takes the ground state's largest spin moment from 0.98 to 0.58 μB."]}, "run_times": {"this_property": ["r²SCAN single point with electric field gradients, 2 runs (17 atoms, spin-polarised): 41 s (7×7×7 k-mesh) and 54 s (9×9×9 k-mesh) on 16 vCPUs (AMD EPYC).", "r²SCAN single point (17 atoms, 8×8×8 k-mesh, spin-polarised): 51 s on 16 vCPUs (AMD EPYC).", "Together these used 39 vCPU-minutes."]}}